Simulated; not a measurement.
{"formula": "La3NiGaS7", "space_group": "P6_3", "property": "lattice thermal conductivity", "of": {"temperature_K": 300}, "method": {"name": "the phonons' Boltzmann equation with three-phonon, four-phonon and isotope scattering but none by spins, and wave-like tunnelling between branches, on forces from r²SCAN", "program": "The DFT code, phono3py 4.13 and FourPhonon 1.3, with our own scripts for the force constants", "known_error": "In our test of r²SCAN near 300 K on 44 crystals that are bonded in three dimensions, it lay typically 13% above single crystals' measured values and 50% above polycrystals', and one in ten was off by a factor of 2. None of those was a metal or a magnet, or held hydrogen."}, "notes": ["The crystal is taken as perfectly ordered, and any mixing of its elements on one kind of site, as in a solid solution, would usually lower the conductivity, and greatly if their masses differ widely.", "The conductivity is a mean over directions, for the perfect lattice as it is at 0 K, whether or not that survives to this temperature.", "The force constants were fitted to the forces in 58 randomly displaced supercells, with Born charges found by perturbation theory with PBEsol+U, on the crystal as relaxed in that, with a U of 6.2 eV on Ni.", "The forces are those of the antiferromagnetic state that was calculated, at 0 K. Heat that the spins carry is left out, and so is their scattering of phonons. That scattering would lower the lattice's part, above all where the spins are disordered. In our test at 300 K, MnF₂, MnO and MnTe, and NiO and Fe₂O₃ with a U, came out at 0.7 to 1.4 times their measured conductivities, but Cr₂O₃ at 3.4 times.", "The strongest bonds set the cubic forces' share, which says little of a loosely held atom.", "The carriers' medians are weighted by the heat that each mode carries, and that of the free path needn't be the product of the other two. These medians follow whichever modes still carry the heat, so more scattering can raise them.", "Branches are counted from the lowest at each wavevector.", "The phonons' mesh has 225 wavevectors, and a listed mode's share of the heat is that of all its equivalent wavevectors together. The modes nearest Γ also stand for the longer waves that the mesh misses, so their shares, and those of the lowest frequencies, depend on the mesh.", "Tunnelling between branches is in the conductivity, and is left out of the shares of the heat and of the medians.", "An element's sites are numbered in the order in which the structure lists them.", "The heat capacity and the diffusivity too are the vibrations' alone.", "Wavevectors q are in the reciprocal axes of the conventional cell.", "The remaining notes are on the crystal's structure and ground state.", "r²SCAN can choose the wrong magnetic order, or give one to a crystal that really has none."], "caution": "The crystal's structure or ground state is in some doubt; see the notes after the results.", "structure": {"cell": {"a": 10.135, "c": 6.134}, "sites": [["La", "6c", 0.146, 0.3736, 0], ["Ni", "2a", 0, 0, 0.3056], ["Ga", "2b", "1/3", "2/3", 0.4215], ["S", "2b", "1/3", "2/3", 0.7862], ["S", "6c", 0.0889, 0.2229, 0.5646], ["S", "6c", 0.0966, 0.5763, 0.2766]], "relaxed_in": "r²SCAN", "starting_structure": "a guess, made by putting other elements into a known structure and scaling its cell"}, "values": {"conductivity_W_per_m_K": 1.8, "conductivity_by_axis_W_per_m_K": {"a": 1.5, "b": 1.5, "c": 2.4}, "isotopically_pure_conductivity_W_per_m_K": 1.8, "conductivity_in_100_nm_grains_W_per_m_K": 1.2, "conductivity_by_axis_within_one_100_nm_grain_W_per_m_K": {"a": 1.0, "b": 1.0, "c": 1.7}, "frequency_below_which_heat_is_carried_in_100_nm_grains_cm-1": {"50%": 43, "90%": 109}, "percent_of_heat_by_the_lowest_three_branches_in_100_nm_grains": 67, "lattice_thermal_diffusivity_mm2_per_s": 1.1, "isochoric_heat_capacity_MJ_per_m3_K": 1.68, "heat_carriers": {"median_free_path_nm": 48, "median_speed_km_per_s": 2.4, "median_lifetime_ps": 15, "percent_of_heat_capacity_that_carries_half_the_heat": 0.41}, "frequency_below_which_heat_is_carried_cm-1": {"50%": 34, "90%": 82}, "percent_of_heat_by_frequency_cm-1": {"0 to 20": 10, "20 to 40": 52, "40 to 60": 19, "60 to 80": 9, "80 to 100": 3, "100 to 120": 2, "120 to 140": 2, "over 140": 4}, "percent_of_heat_by_branch": {"1": 28, "2": 25, "3": 25, "4": 3, "5": 3, "6": 2, "7 to 72": 15}, "modes_that_carry_the_most_heat": [{"branch": 3, "at": "q = (1/5, 0, 1/9)", "equivalent_wavevectors": 12, "frequency_cm-1": 44, "speed_km_per_s": 3.7, "lifetime_ps": 14, "percent_of_heat": 7.7}, {"branch": 3, "at": "q = (0, 0, 1/9)", "equivalent_wavevectors": 2, "frequency_cm-1": 24, "speed_km_per_s": 4.0, "lifetime_ps": 64, "percent_of_heat": 7.0}, {"branch": 3, "at": "q = (1/5, 0, 0)", "equivalent_wavevectors": 6, "frequency_cm-1": 34, "speed_km_per_s": 3.7, "lifetime_ps": 21, "percent_of_heat": 6.9}, {"branch": 2, "at": "q = (1/5, 0, 1/9)", "equivalent_wavevectors": 12, "frequency_cm-1": 26, "speed_km_per_s": 2.5, "lifetime_ps": 26, "percent_of_heat": 6.6}, {"branch": 1, "at": "q = (1/5, 0, 0)", "equivalent_wavevectors": 6, "frequency_cm-1": 20, "speed_km_per_s": 2.6, "lifetime_ps": 40, "percent_of_heat": 6.5}, {"branch": 2, "at": "q = (1/5, 0, 0)", "equivalent_wavevectors": 6, "frequency_cm-1": 21, "speed_km_per_s": 2.5, "lifetime_ps": 38, "percent_of_heat": 6.2}, {"branch": 1, "at": "q = (1/5, 0, 1/9)", "equivalent_wavevectors": 12, "frequency_cm-1": 20, "speed_km_per_s": 2.0, "lifetime_ps": 32, "percent_of_heat": 5.3}, {"branch": 1, "at": "q = (1/5, 0, 2/9)", "equivalent_wavevectors": 12, "frequency_cm-1": 31, "speed_km_per_s": 2.4, "lifetime_ps": 19, "percent_of_heat": 3.6}], "heat_capacity_weighted_anharmonic_linewidth_percent_of_frequency": 2.4, "cubic_forces_at_classical_thermal_displacements_percent_of_harmonic": 18, "four_phonon_percent_of_heat_carrying_phonons_scattering": 5, "tunnelling_percent_of_conductivity": 12}, "ground_state": {"method": "r²SCAN", "program": "dft", "energy_above_hull_meV_per_atom": 0, "magnetic_order": "antiferromagnetic"}, "notes_on_the_results": {"notes": ["The conductivity would be 5% higher without four-phonon scattering, and unchanged in the relaxation-time approximation.", "Our own correction for the longest sound waves, which phono3py's mesh samples poorly, gives 18% of the conductivity.", "The grains' walls are taken to scatter every phonon. The conductivity in grains includes 0.21 W/(m K) of tunnelling, which was calculated again with the walls' scattering added to the modes' widths. The values by axis within one grain include tunnelling.", "Tunnelling isn't calculated again for the mean values without four-phonon scattering and with one isotope of each element, but is held at 0.21 W/(m K).", "By the fitted force constants, the lowest optical mode at Γ is 49 cm⁻¹, moving the atoms mostly perpendicular to c, with 82% of its kinetic energy on La and 15% on S; and the lowest mode of the waves that double the cell, at M, is 39 cm⁻¹, moving the atoms mostly perpendicular to c, with 72% of its kinetic energy on La and 20% on S (12% on S3). Under 40 cm⁻¹ the fit can be off by tens of cm⁻¹, and can hide a weak instability. A mode can be low because its atoms are heavy, so these shares needn't show which atom is held most loosely.", "A separate calculation of its harmonic spectrum, by frozen waves, found no imaginary mode at its own wavevectors.", "The remaining notes are on the crystal's structure and ground state.", "Without a U, the gap in r²SCAN of a compound with moments on an open d shell can be several times too narrow."]}, "run_times": {"this_property": ["Drawing of randomly displaced supercells: 2 s on 4 vCPUs (AMD EPYC).", "r²SCAN single point, 62 runs (spin-polarised): from 23 s (72 atoms, 4 k-points) to 3.1 min (120 atoms, 12 k-points) on 16 vCPUs, summing to 57 min.", "PBEsol+U single point (24 atoms, 36 k-points, spin-polarised): 45 s on 4 vCPUs (AMD EPYC).", "PBEsol+U single point (24 atoms, 112 k-points, spin-polarised): 26 s on 16 vCPUs (AMD EPYC).", "PBEsol+U relaxation (24 atoms, 36 k-points, spin-polarised, 6 steps): 30 s on 16 vCPUs (AMD EPYC).", "PBEsol+U single point with band energies, 2 runs (24 atoms, 112 k-points, spin-polarised): 46 s (bands at 35 k-points) and 50 s (bands at 33 k-points) on 16 vCPUs (AMD EPYC).", "PBEsol+U DFPT permittivity and Born charges with their ground state (24 atoms, 45 k-points, further k-points of its own for the field's response, spin-polarised): 2.9 min on 16 vCPUs (AMD EPYC).", "phono3py and FourPhonon, phonon Boltzmann transport with three-phonon scattering and randomly sampled four-phonon processes, after a fit of force constants to given forces (24 atoms, 225 three-phonon q-points): 4.1 min on 16 vCPUs (AMD EPYC).", "Together these used 18 vCPU-hours."]}}